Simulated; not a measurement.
{"material": "amorphous SiO₂/largely crystalline HfO₂ with an oxide layer of Ce", "family": "dipole layers between amorphous silica and largely crystalline hafnia", "design": {"dopant": "Ce", "codopant": null, "share": 50}, "added_cations_1e14_per_cm2": {"Ce": 7.26}, "method": "Learned potentials made this structure. NEP89 quenched the two films, and PET-MAD relaxed them, and then, with every mass set to 25 u, melted the middle of the stack at 5000 K, held it at 3200 K for 4.5 ps, cooled it to 1400 K in 9 ps and then to 100 K, and relaxed it. r²SCAN at 500 eV (PAW, Γ point, dipole correction) then relaxed it for up to 12 steps, towards 0.12 eV/Å. Atoms tagged 0 stayed where the potentials put them, and those tagged 2 moved as one body. The undoped stacks' and crystalline oxides' values were calculated beforehand in the DFT code, with the same PAW files. A threshold shift is the vacuum step of a blank, which is the same stack with a layer of HfO₂, less this stack's.", "check_against_measurements": "This method missed its check: for six elements, differences between mean shifts were 0.32 V off, where 0.25 was allowed and predicting no change gives 0.44. That supports a large change's direction, and not its size. The other quantities are unchecked. No measured shift was compared for Ce.", "limits": "There is no silicon channel, gate metal or fixed charge, and the layer was put at the interface by hand. The potentials have no explicit long-range electrostatics. PET-MAD's energies favour large dipoles more than r²SCAN's do, so it probably exaggerates differences between layers. The slab's free faces can set its gap. The melt's height is fixed by an assumed volume for each oxide, which the added thickness mostly repeats.", "note": "This is one small glass. Its step scatters from glass to glass by 0.6 to 1.2 V, depending on the layer, so only the mean of many is a prediction. A state's shares are as the DFT code divides it among the atoms, and another division would give other shares.", "zero_of_the_shifts": "The blank only adds HfO₂ to HfO₂, which should shift nothing, yet its vacuum step lies 0.26 ± 0.05 V from that of the stack with no layer, for an unknown cause. So the zero of these shifts is unsure by about that much, and those from the blank were mostly more negative than the measured ones.", "threshold_shift_of_all_cells_V": {"mean": -0.481, "standard_error": 0.057, "cells": 124, "mean_from_the_stack_with_no_layer": -0.22}, "r2SCAN": {"vacuum_step_hafnia_less_silica_eV": -0.635, "slab_gap_eV": 1.362, "highest_filled_state_shares": {"Si": 0.0, "O": 0.95, "Hf": 0.04, "Ce": 0.0}, "lowest_empty_state_shares": {"Si": 0.0, "O": 0.03, "Hf": 0.0, "Ce": 0.97}, "threshold_shift_V": -0.966, "largest_force_left_eV_per_angstrom": 0.091, "dopants": {"Ce": {"effective_coordination_number": 5.48, "oxygen_bond_angstrom": 2.248, "share_of_its_oxygens_on_Si": 0.24, "share_of_its_oxygens_on_Hf": 0.62}}, "Si_O_Si_bridges": 43, "oxygens_on_one_Si": 10, "O_O_bonds": 0}, "structure_from_the_learned_potentials": {"cell_angstrom": [10.5, 10.5, 29.0], "elements": "Si Si Si Si O Si O O O O O O O O Si O Si O O O O Si Si O Si O Si Si O Si O Si O O Si O O Si Si O Si O O O Si O Si O O O O O O O O Si O O O Si O O O O O O Si O O O Si O O O O Hf Hf Hf O O Hf O Hf O Hf O O Hf O O Hf Hf O O Hf Hf O O Hf Hf O O O O Hf O O Hf O Hf O O Hf O O O O O O O Hf O O O O Hf Hf O O O O O Hf Hf O O O O O O O O Hf Hf Ce O O Ce O O Ce O Ce O Ce O O Ce O O O O O O Ce O O Ce", "tags": "101101010100101010011001100100000010100100011100110111110010110101011110122222222111122111122121111111221112212121212212111211212211122212122222111111111111111111111111", "positions_angstrom": [[5.995, 0.163, 12.973], [0.029, 0.477, 6.074], [4.192, 1.182, 10.874], [1.369, 1.192, 9.747], [0.359, 4.674, 5.434], [9.465, 2.779, 10.895], [9.82, 3.483, 7.457], [9.013, 1.346, 11.487], [0.684, 6.24, 7.644], [6.853, 10.494, 11.592], [0.181, 1.954, 5.422], [3.672, 9.9, 7.726], [10.011, 7.623, 9.839], [10.15, 7.222, 5.445], [4.402, 3.888, 9.374], [7.643, 7.976, 5.523], [10.289, 6.22, 9.012], [6.54, 6.491, 7.321], [8.519, 3.264, 5.154], [4.808, 0.056, 9.878], [3.053, 8.375, 15.728], [5.299, 6.483, 8.333], [2.772, 0.63, 7.124], [0.974, 8.195, 11.942], [8.344, 10.454, 11.074], [7.267, 3.893, 7.376], [9.726, 9.904, 8.595], [1.998, 5.03, 10.897], [4.418, 3.445, 7.825], [9.18, 8.419, 5.95], [9.658, 9.838, 5.274], [4.358, 3.107, 6.255], [4.987, 6.878, 5.243], [2.139, 1.494, 8.352], [3.319, 1.955, 15.592], [1.559, 10.446, 6.282], [3.282, 8.384, 13.006], [0.732, 6.16, 6.014], [6.57, 6.749, 5.733], [5.152, 7.988, 8.973], [3.713, 6.039, 5.905], [9.44, 8.628, 7.569], [3.912, 6.239, 7.509], [4.784, 2.635, 10.365], [4.142, 9.256, 9.182], [2.786, 6.398, 11.271], [8.556, 4.02, 8.331], [9.779, 0.637, 7.518], [4.593, 0.793, 12.403], [2.246, 1.861, 14.362], [2.232, 6.563, 5.512], [0.406, 2.415, 10.199], [5.354, 5.248, 9.424], [9.143, 9.246, 11.847], [8.431, 3.224, 9.72], [9.965, 7.863, 11.46], [7.074, 5.351, 5.083], [8.817, 5.601, 8.654], [9.484, 3.824, 12.128], [9.993, 3.36, 5.845], [0.586, 5.355, 10.133], [2.552, 1.104, 10.859], [3.708, 4.437, 5.557], [0.528, 10.269, 9.552], [3.584, 1.677, 6.166], [1.784, 4.206, 12.263], [7.146, 3.866, 5.751], [2.898, 4.262, 9.803], [2.988, 8.752, 10.23], [8.41, 10.094, 9.507], [2.575, 7.968, 11.619], [5.812, 2.971, 5.521], [0.702, 5.327, 20.159], [0.806, 6.602, 23.864], [7.809, 6.602, 23.857], [4.309, 10.483, 22.387], [6.058, 2.648, 23.487], [7.808, 10.485, 22.388], [6.058, 4.118, 22.094], [9.56, 6.647, 21.902], [9.557, 2.648, 23.494], [5.678, 8.277, 18.875], [6.614, 3.095, 14.771], [4.504, 2.635, 19.202], [9.925, 6.614, 16.212], [6.059, 6.646, 21.901], [9.559, 4.119, 22.103], [8.57, 5.257, 13.551], [2.833, 2.791, 16.957], [0.892, 10.464, 16.452], [6.137, 6.619, 19.822], [7.809, 5.233, 22.384], [7.804, 3.796, 23.914], [2.919, 4.854, 18.401], [0.808, 5.235, 22.39], [7.74, 4.162, 18.359], [10.355, 5.306, 14.588], [5.921, 5.203, 18.402], [1.143, 3.848, 17.778], [2.839, 1.588, 19.789], [4.445, 5.633, 15.909], [6.658, 1.28, 13.937], [2.555, 1.399, 21.905], [2.557, 9.371, 22.103], [9.654, 1.729, 19.76], [6.643, 4.736, 13.674], [0.746, 0.284, 20.289], [0.806, 10.486, 22.39], [6.06, 1.396, 21.904], [4.512, 4.189, 17.263], [2.554, 6.65, 21.906], [7.676, 2.658, 19.736], [4.308, 5.234, 22.386], [9.706, 8.062, 17.86], [4.31, 6.6, 23.86], [1.115, 2.641, 19.462], [9.557, 9.37, 22.098], [4.309, 3.793, 23.913], [4.374, 0.264, 20.349], [6.059, 9.368, 22.097], [6.043, 1.399, 19.792], [7.783, 0.169, 20.251], [8.194, 6.784, 14.954], [0.808, 1.353, 23.865], [0.817, 5.749, 17.299], [9.588, 6.658, 19.603], [2.558, 2.647, 23.49], [9.574, 3.137, 18.139], [7.807, 9.044, 23.915], [0.805, 9.045, 23.915], [8.766, 5.772, 17.796], [3.692, 0.4, 15.798], [2.431, 6.418, 19.679], [2.557, 7.898, 23.491], [4.309, 9.042, 23.914], [0.808, 3.796, 23.917], [9.505, 0.415, 18.279], [7.808, 1.353, 23.864], [2.824, 8.012, 18.515], [4.307, 1.351, 23.859], [2.558, 4.12, 22.101], [9.557, 1.399, 21.908], [6.058, 7.896, 23.487], [9.557, 7.897, 23.488], [1.731, 9.746, 14.7], [4.596, 2.934, 15.327], [7.872, 5.341, 20.209], [7.697, 9.344, 18.369], [4.291, 5.916, 20.36], [0.515, 3.0, 16.013], [8.493, 8.978, 14.336], [8.632, 3.269, 14.683], [4.293, 9.412, 17.505], [2.679, 0.265, 18.365], [0.946, 9.394, 18.549], [0.732, 7.827, 19.981], [6.118, 0.344, 18.084], [0.664, 3.353, 13.868], [6.146, 9.202, 13.674], [10.47, 8.225, 15.048], [8.191, 9.997, 16.1], [10.012, 0.381, 14.287], [9.142, 6.764, 12.288], [5.71, 8.338, 16.239], [9.547, 1.322, 16.131], [6.648, 3.365, 16.819], [7.958, 7.837, 19.892], [4.753, 7.371, 14.749]]}, "structure_after_r2SCAN": {"cell_angstrom": [10.5, 10.5, 29.0], "elements": "Si Si Si Si O Si O O O O O O O O Si O Si O O O O Si Si O Si O Si Si O Si O Si O O Si O O Si Si O Si O O O Si O Si O O O O O O O O Si O O O Si O O O O O O Si O O O Si O O O O Hf Hf Hf O O Hf O Hf O Hf O O Hf O O Hf Hf O O Hf Hf O O Hf Hf O O O O Hf O O Hf O Hf O O Hf O O O O O O O Hf O O O O Hf Hf O O O O O Hf Hf O O O O O O O O Hf Hf Ce O O Ce O O Ce O Ce O Ce O O Ce O O O O O O Ce O O Ce", "tags": "101101010100101010011001100100000010100100011100110111110010110101011110122222222111122111122121111111221112212121212212111211212211122212122222111111111111111111111111", "positions_angstrom": [[6.028, 0.068, 12.922], [0.029, 0.477, 6.074], [4.201, 1.172, 10.878], [1.381, 1.169, 9.743], [0.359, 4.674, 5.434], [9.468, 2.749, 10.844], [9.82, 3.483, 7.457], [9.014, 1.336, 11.473], [0.684, 6.24, 7.644], [6.85, 10.459, 11.517], [0.181, 1.954, 5.422], [3.672, 9.9, 7.726], [10.032, 7.624, 9.808], [10.15, 7.222, 5.445], [4.407, 3.886, 9.367], [7.643, 7.976, 5.523], [10.294, 6.209, 9.003], [6.54, 6.491, 7.321], [8.519, 3.264, 5.154], [4.8, 0.05, 9.871], [3.127, 8.261, 15.58], [5.299, 6.483, 8.333], [2.772, 0.63, 7.124], [0.992, 8.192, 11.911], [8.347, 10.447, 11.042], [7.267, 3.893, 7.376], [9.726, 9.904, 8.595], [2.012, 5.018, 10.847], [4.418, 3.445, 7.825], [9.18, 8.419, 5.95], [9.658, 9.838, 5.274], [4.358, 3.107, 6.255], [4.987, 6.878, 5.243], [2.139, 1.494, 8.352], [3.429, 1.827, 15.44], [1.559, 10.446, 6.282], [3.334, 8.396, 12.878], [0.732, 6.16, 6.014], [6.57, 6.749, 5.733], [5.162, 7.988, 8.975], [3.713, 6.039, 5.905], [9.44, 8.628, 7.569], [3.912, 6.239, 7.509], [4.775, 2.633, 10.371], [4.148, 9.253, 9.162], [2.795, 6.394, 11.199], [8.556, 4.02, 8.331], [9.779, 0.637, 7.518], [4.629, 0.755, 12.394], [2.339, 1.777, 14.223], [2.232, 6.563, 5.512], [0.415, 2.392, 10.179], [5.36, 5.245, 9.424], [9.158, 9.238, 11.795], [8.416, 3.186, 9.693], [9.986, 7.859, 11.42], [7.074, 5.351, 5.083], [8.817, 5.601, 8.654], [9.532, 3.828, 12.03], [9.993, 3.36, 5.845], [0.584, 5.338, 10.118], [2.557, 1.081, 10.864], [3.708, 4.437, 5.557], [0.529, 10.256, 9.55], [3.584, 1.677, 6.166], [1.862, 4.183, 12.205], [7.146, 3.866, 5.751], [2.892, 4.258, 9.739], [2.95, 8.748, 10.149], [8.401, 10.104, 9.477], [2.58, 7.957, 11.533], [5.812, 2.971, 5.521], [0.859, 5.15, 19.934], [0.974, 6.434, 23.674], [7.977, 6.433, 23.667], [4.477, 10.315, 22.197], [6.226, 2.479, 23.297], [7.976, 10.317, 22.198], [6.226, 3.95, 21.904], [9.728, 6.478, 21.712], [9.725, 2.479, 23.304], [5.869, 8.102, 18.652], [6.717, 2.98, 14.644], [4.674, 2.489, 19.011], [10.088, 6.497, 16.082], [6.227, 6.477, 21.712], [9.727, 3.95, 21.913], [8.639, 5.182, 13.46], [2.941, 2.638, 16.816], [1.02, 10.384, 16.302], [6.296, 6.463, 19.642], [7.977, 5.064, 22.194], [7.972, 3.627, 23.724], [3.072, 4.697, 18.255], [0.976, 5.066, 22.2], [7.899, 4.009, 18.202], [10.463, 5.202, 14.428], [6.087, 5.05, 18.217], [1.279, 3.741, 17.651], [3.008, 1.439, 19.605], [4.54, 5.47, 15.781], [6.764, 1.128, 13.891], [2.723, 1.23, 21.715], [2.725, 9.203, 21.913], [9.825, 1.578, 19.6], [6.72, 4.648, 13.572], [0.908, 0.122, 20.099], [0.974, 10.317, 22.2], [6.228, 1.227, 21.714], [4.652, 4.027, 17.141], [2.722, 6.481, 21.716], [7.839, 2.499, 19.56], [4.476, 5.065, 22.196], [9.844, 7.915, 17.698], [4.478, 6.432, 23.67], [1.278, 2.485, 19.306], [9.725, 9.201, 21.908], [4.477, 3.624, 23.723], [4.539, 0.11, 20.147], [6.227, 9.199, 21.908], [6.205, 1.249, 19.613], [7.941, 0.009, 20.064], [8.306, 6.695, 14.878], [0.976, 1.184, 23.675], [1.022, 5.649, 17.103], [9.749, 6.502, 19.449], [2.726, 2.479, 23.3], [9.735, 2.976, 17.98], [7.975, 8.875, 23.725], [0.973, 8.877, 23.725], [8.956, 5.594, 17.62], [3.821, 0.274, 15.603], [2.597, 6.283, 19.508], [2.725, 7.729, 23.301], [4.477, 8.874, 23.724], [0.976, 3.627, 23.727], [9.662, 0.266, 18.12], [7.976, 1.184, 23.674], [3.004, 7.886, 18.373], [4.475, 1.182, 23.669], [2.726, 3.951, 21.911], [9.725, 1.23, 21.718], [6.226, 7.727, 23.297], [9.725, 7.728, 23.298], [1.84, 9.649, 14.533], [4.71, 2.801, 15.18], [8.032, 5.174, 20.019], [7.856, 9.186, 18.229], [4.456, 5.768, 20.165], [0.625, 2.932, 15.862], [8.549, 8.844, 14.238], [8.734, 3.172, 14.532], [4.451, 9.292, 17.359], [2.838, 0.124, 18.178], [1.097, 9.247, 18.373], [0.893, 7.664, 19.806], [6.265, 0.188, 17.907], [0.716, 3.233, 13.739], [6.196, 9.073, 13.531], [10.571, 8.137, 14.919], [8.305, 9.887, 15.978], [10.117, 0.29, 14.157], [9.161, 6.769, 12.249], [5.806, 8.181, 16.021], [9.684, 1.192, 16.026], [6.808, 3.19, 16.667], [8.12, 7.67, 19.744], [4.787, 7.211, 14.595]]}, "run_times": ["melt and quench of 2 cells with the learned potential PET-MAD, 64 runs (168 atoms): 2,114 to 5,692 s each on 4 vCPUs (AMD EPYC, Intel Xeon).", "r²SCAN relaxation, 128 runs (168 atoms): 595 to 18,327 s each on 16 vCPUs (AMD EPYC, Intel Xeon).", "HSE06 single point, 4 runs (168 atoms): 548 to 1,435 s each on 16 vCPUs (AMD EPYC, Intel Xeon)."]}